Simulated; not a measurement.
{"subject": "Diffusion of one Au adatom at a B step (with a triangular microfacet) of Ti(0001)", "series": ["Adatoms at a B step (with a triangular microfacet) of Ti(0001), in which the adatom changes", "Au adatoms at a B step (with a triangular microfacet) of metals' close-packed faces, in which the substrate's metal changes"], "substrate": "The cell has Ti₁₀₈ and one adatom, in 8.70 × 20.62 Å at 90°, and is 25.3 Å high. It was cut from the hcp crystal (a = 2.901 Å in PBEsol, and r²SCAN+rVV10's c/a of 1.580), with close-packed rows along x, and its lowest 54 atoms are held. The slab is the vicinal (1 0 -1 8) face, whose straight steps have no kinks and lie only four or five rows apart. In PBEsol the slab's moments of over 0.3 μB are of both signs. The clean slab was relaxed in each semilocal method, also from one random shake, which found nothing lower by over 0.02 eV. No other reconstruction was tried, whatever the real face does.", "method": {"PBEsol": "Plane-wave PAW in the DFT code, with a cutoff of 420 eV (the middle of a smooth one), 4 × 2 k-points shifted off Γ, Gaussian smearing of 0.15 eV extrapolated to zero, and a dipole correction. Spin is collinear, with a free moment. Each site and saddle is converged to 0.03 eV/Å on DFT's own forces, and each saddle's DFT curvature along its path is negative or nearly zero, unless a doubt says otherwise. Forces had an SCF tolerance of 1e-6 eV an atom, which is looser than the default. Each energy had the default, and the program's search for lower electronic states. In a magnetic slab that search keeps the order of the slab's moments.", "r²SCAN+rVV10": "Converged in the same way at its own lattice constant (+0.9%), with a cutoff of 450 eV. Its points began at PBEsol's, and it had no search of its own for other sites or paths.", "RPBE": "Converged in the same way at its own lattice constant (+2.3%), with a cutoff of 420 eV. PBEsol's points didn't give its barriers, so it had a search of its own, from those paths.", "search": "The learned potential PET-MAD-S v1.6.0, corrected to this case's 38 PBEsol points, proposed the structures. From 21 unlike places it found 5 sites and traced 5 paths between sites, and 2 exchanges with one surface atom, of which DFT followed the lowest if it came within about 0.6 eV of the hops. Every energy here is DFT's, but which sites a saddle joins, and the stability of each point in other directions, rest on that corrected potential.", "left_out": "The energies have no zero-point or thermal part, and no spin–orbit coupling. The cell is neutral, and the surface has no defects but those named."}, "known_errors": ["Against 5 measured barriers along steps, r²SCAN+rVV10's median error is 35% (0.27 eV), and against 10 measured Ehrlich–Schwoebel barriers it is 0.15 eV (120% of their mean size), with 0.68 eV the worst. PBEsol's are 39% and 136%, and RPBE's 30% and 98%. Always guessing the median measured value would err by 18% and 0.05 eV (44%), so both miss our marks. It was noticed afterwards that one measured descent probably counts from a trap at the step's brink. Counted so, r²SCAN+rVV10's median error falls to 0.10 eV (85%), which still misses. Real steps have kinks, at which descent can be easier. On flat faces, mostly of metals, r²SCAN+rVV10's barriers have a median error of 26% against 87 measurements, which misses our mark of 20%.", "Against 26 measured adsorption energies of metal atoms, nearly all on metals, r²SCAN+rVV10's median error is 26% (0.53 eV; always guessing the measured median gives 15%), and it binds too strongly in 21. That misses our mark of 10%.", "A harder search from other starts, begun on another potential, was made for 7 random cases of this sort (1 slower one had not ended, and may do worse). It changed none of 27 barriers by over 0.03 eV, and 1 more had a value in only one of the searches. Rearranged structures are only met by chance, and it met one over 0.1 eV below the usual search's lowest in none of those cases.", "In 4 random cases at steps, one more layer with a finer k-mesh and more vacuum changed barriers by a mean of 0.02 eV (4% of their mean size) and at most 0.05 eV, and adsorption energies by a mean of 0.01 eV (1% or less of their mean size) and at most 0.01 eV. It changed one case's Ehrlich–Schwoebel barriers by more, from +0.09 to -0.06 eV by a hop, and from -0.07 to -0.16 by exchange. Wider terraces weren't tried. "], "meanings": "An adsorption energy is from the clean slab and the free atom, and is negative where the atom binds. The terrace's hop runs along the step, between the first and second rows behind the edge's own. A barrier for descending counts from the lowest site at the brink, or from the terrace's if the brink has none. An Ehrlich–Schwoebel barrier is the descent's saddle less that of the terrace's hop. In an exchange the adatom takes the place of an atom of the edge, and pushes it out to the step's foot. Exchange on the terrace and along the foot isn't covered, though on some (100) faces it is the terrace's easier move.", "doubts": ["Some of these results are doubtful; see the notes after them."], "energies_eV": {"barrier for hopping on the terrace": {"PBEsol": 0.083, "r²SCAN+rVV10": 0.124, "RPBE": 0.096}, "barrier for hopping along the step's foot": {"PBEsol": 0.187, "r²SCAN+rVV10": 0.316, "RPBE": 0.216}, "barrier for descending by a hop": {"PBEsol": 0.809, "r²SCAN+rVV10": 0.609, "RPBE": 0.55}, "Ehrlich–Schwoebel barrier, by a hop": {"PBEsol": 0.808, "r²SCAN+rVV10": 0.415, "RPBE": 0.419}, "barrier for descending by exchange": {"PBEsol": 0.263, "r²SCAN+rVV10": 0.288, "RPBE": 0.443}, "Ehrlich–Schwoebel barrier, by exchange": {"PBEsol": 0.262, "r²SCAN+rVV10": 0.095, "RPBE": 0.312}, "energy at the step's foot, from the terrace": {"PBEsol": -0.221, "r²SCAN+rVV10": -0.388, "RPBE": -0.173}, "adsorption energy at the step's foot": {"PBEsol": -4.944, "r²SCAN+rVV10": -4.905, "RPBE": -3.865}}, "agreement_between_methods": ["The barrier for hopping along the step's foot spans 0.129 eV among these 3 methods, or 54% of their mean size.", "The adsorption energy at the step's foot spans 1.079 eV among these 3 methods, or 24% of their mean size.", "Of descent by a hop and descent by exchange, descent by exchange is lower in PBEsol, r²SCAN+rVV10 and RPBE.", "They agree on the sign of each energy that more than one of them gives."], "rates_per_second": {"about": "At 25, 100, 250 and 400 °C, for crossing one copy of that saddle from the site that its barrier counts from, by transition-state theory with no tunnelling or recrossing. Every method takes PBEsol's prefactors, which treat the adatom alone, on a held slab, as a quantum harmonic oscillator. The prefactors haven't been checked against measurements, and an error of 0.1 eV in a barrier changes a rate 49-fold at 25 °C and 5.6-fold at 400 °C.", "hopping on the terrace": {"prefactor": "1.5e12, 1.5e12, 1.5e12, 1.5e12 (from vibrations of 1.5, 1.8 and 3.3 THz at the site, and 1.8 and 3.2 THz across the saddle)", "note": "The barrier is under 3 kT from 100 °C in PBEsol and RPBE, and from 250 °C in r²SCAN+rVV10. The motion is then no longer by separate hops, and the rate is only a scale.", "PBEsol": "6.1e10, 1.2e11, 2.4e11, 3.7e11", "r²SCAN+rVV10": "1.2e10, 3.3e10, 9.8e10, 1.8e11", "RPBE": "3.7e10, 7.8e10, 1.8e11, 2.9e11", "fastest_over_slowest": "4.9, 3.6, 2.5, 2"}, "hopping along the step's foot": {"prefactor": "1.0e12, 1.0e12, 1.0e12, 1.0e12 (from vibrations of 1.8, 1.9 and 2.7 THz at the site, and 2.7 and 3.3 THz across the saddle)", "PBEsol": "7.0e8, 3.0e9, 1.6e10, 4.0e10", "r²SCAN+rVV10": "4.6e6, 5.5e7, 9.2e8, 4.4e9", "RPBE": "2.3e8, 1.2e9, 8.4e9, 2.5e10", "fastest_over_slowest": "1.5e2, 55, 17, 9.2"}, "descending by a hop": {"prefactor": "1.5e12, 1.5e12, 1.5e12, 1.5e12 (from vibrations of 1.4, 1.9 and 3.3 THz at the site, and 1.8 and 3.1 THz across the saddle)", "PBEsol": "3.1e-2, 1.8e1, 2.4e4, 1.3e6", "r²SCAN+rVV10": "7.5e1, 8.8e3, 2.0e6, 4.1e7", "RPBE": "7.5e2, 5.5e4, 7.5e6, 1.1e8", "fastest_over_slowest": "2.4e4, 3.1e3, 3.1e2, 87"}, "descending by exchange": {"prefactor": "1.5e12, 1.5e12, 1.5e12, 1.5e12 (assumed to be that for hopping on the terrace, so these rates may be tenfold off or more)", "PBEsol": "5.5e7, 4.3e8, 4.5e9, 1.6e10", "r²SCAN+rVV10": "2.1e7, 2.0e8, 2.6e9, 1.1e10", "RPBE": "5.0e4, 1.6e6, 8.3e7, 7.4e8", "fastest_over_slowest": "1.1e3, 2.7e2, 54, 22"}}, "sites_and_saddles_in_PBEsol": {"terrace site": {"nearest_neighbours_A": "1 Ti at 2.58, 2 Ti at 2.62", "distance_beyond_the_edge's_row_A": -3.44, "height_over_the_edge's_row_A": 2.07, "most_displaced_atom_of_the_slab": "Ti, by 0.06 Å", "adatom's_Hirshfeld_moment_muB_along_the_top_layer's": 0.0, "change_in_the_work_function_eV": -0.01, "atoms_around_the_adatom_A": "Au 0.00 0.00 0.00; Ti -0.01 -1.27 -2.25; Ti 1.47 1.39 -1.65; Ti -1.49 1.39 -1.65; Ti 2.88 -1.22 -2.16; Ti -2.90 -1.22 -2.16; Ti -0.01 3.81 -1.23"}, "saddle on the terrace": {"energy_over_the_terrace_site_eV": 0.083, "nearest_neighbours_A": "1 Ti at 2.58, 1 Ti at 2.63, 1 Ti at 2.64", "distance_beyond_the_edge's_row_A": -4.01, "height_over_the_edge's_row_A": 2.08, "most_displaced_atom_of_the_slab": "Ti, by 0.10 Å", "adatom's_Hirshfeld_moment_muB_along_the_top_layer's": 0.0, "change_in_the_work_function_eV": 0.0, "adatom's_rough_share_of_the_motion_along_the_path": 0.65, "atoms_around_the_adatom_A": "Au 0.00 0.00 0.00; Ti 0.04 2.04 -1.57; Ti -1.43 -0.68 -2.10; Ti 1.48 -0.67 -2.08; Ti -2.86 1.92 -1.50; Ti 2.94 1.92 -1.50; Ti 0.04 0.60 -4.02; Ti 0.03 -3.18 -2.60"}, "site at the brink": {"energy_over_the_terrace_site_eV": 0.081, "nearest_neighbours_A": "1 Ti at 2.57, 2 Ti at 2.64", "distance_beyond_the_edge's_row_A": -0.89, "height_over_the_edge's_row_A": 1.97, "most_displaced_atom_of_the_slab": "Ti, by 0.17 Å", "adatom's_Hirshfeld_moment_muB_along_the_top_layer's": 0.0, "change_in_the_work_function_eV": 0.04, "atoms_around_the_adatom_A": "Au 0.00 0.00 0.00; Ti 0.00 -1.26 -2.24; Ti 1.47 1.35 -1.72; Ti -1.48 1.35 -1.72; Ti 2.89 -1.12 -2.07; Ti -2.90 -1.12 -2.07"}, "saddle of the descent by a hop": {"energy_over_the_terrace_site_eV": 0.891, "nearest_neighbours_A": "2 Ti at 2.56", "distance_beyond_the_edge's_row_A": 1.18, "height_over_the_edge's_row_A": 1.78, "most_displaced_atom_of_the_slab": "Ti, by 0.07 Å", "adatom's_Hirshfeld_moment_muB_along_the_top_layer's": 0.01, "change_in_the_work_function_eV": 0.12, "adatom's_rough_share_of_the_motion_along_the_path": 0.98, "atoms_around_the_adatom_A": "Au 0.00 0.00 0.00; Ti 1.44 -0.73 -1.99; Ti -1.44 -0.73 -1.99; Ti 0.00 -3.21 -2.39; Ti 0.00 0.30 -4.01; Ti 1.44 2.62 -3.23; Ti -1.44 2.62 -3.23"}, "saddle of the descent by exchange": {"energy_over_the_terrace_site_eV": 0.344, "nearest_neighbours_A": "1 Ti at 2.58, 1 Ti at 2.62, 1 Ti at 2.74, 1 Ti at 2.82", "distance_beyond_the_edge's_row_A": -0.94, "height_over_the_edge's_row_A": 1.57, "most_displaced_atom_of_the_slab": "Ti, by 0.98 Å, with its neighbours 1 Ti at 2.56, 1 Au at 2.58, 1 Ti at 2.62, 2 Ti at 2.89, 1 Ti at 3.00 Å", "adatom's_Hirshfeld_moment_muB_along_the_top_layer's": 0.0, "change_in_the_work_function_eV": 0.1, "adatom's_rough_share_of_the_motion_along_the_path": 0.36, "atoms_around_the_adatom_A": "Au 0.00 0.00 0.00; Ti -0.44 2.24 -1.21; Ti 1.22 -1.46 -1.81; Ti -1.77 -1.25 -1.68; Ti 2.23 1.12 -1.32; Ti -0.29 0.04 -3.49; Ti -3.16 1.25 -1.32"}, "site at the step's foot": {"energy_over_the_terrace_site_eV": -0.221, "nearest_neighbours_A": "2 Ti at 2.67, 1 Ti at 2.75, 2 Ti at 2.82", "distance_beyond_the_edge's_row_A": 2.36, "height_over_the_edge's_row_A": -0.01, "most_displaced_atom_of_the_slab": "Ti, by 0.12 Å", "adatom's_Hirshfeld_moment_muB_along_the_top_layer's": 0.0, "change_in_the_work_function_eV": 0.09, "atoms_around_the_adatom_A": "Au 0.00 0.00 0.00; Ti 1.49 1.23 -1.84; Ti -1.50 1.23 -1.83; Ti -0.01 -1.26 -2.45; Ti 1.46 -2.37 -0.45; Ti -1.47 -2.36 -0.45; Ti -0.01 3.69 -1.22; Ti 2.90 -1.25 -2.46; Ti -2.92 -1.25 -2.46"}, "saddle along the step's foot": {"energy_over_the_terrace_site_eV": -0.034, "nearest_neighbours_A": "1 Ti at 2.50, 1 Ti at 2.55, 1 Ti at 2.76, 1 Ti at 2.77", "distance_beyond_the_edge's_row_A": 2.12, "height_over_the_edge's_row_A": -0.21, "most_displaced_atom_of_the_slab": "Ti, by 0.48 Å", "adatom's_Hirshfeld_moment_muB_along_the_top_layer's": 0.0, "change_in_the_work_function_eV": 0.08, "adatom's_rough_share_of_the_motion_along_the_path": 0.8, "atoms_around_the_adatom_A": "Au 0.00 0.00 0.00; Ti -0.02 1.68 -1.84; Ti -0.02 -2.55 -0.07; Ti 1.45 -1.06 -2.10; Ti -1.47 -1.06 -2.10; Ti 2.84 1.31 -1.45; Ti -2.87 1.31 -1.45; Ti 2.89 -2.21 -0.21; Ti -2.92 -2.21 -0.21"}}, "clean_surface": {"work_function_eV": {"PBEsol": 4.04, "r²SCAN+rVV10": 3.88, "RPBE": 3.73}, "largest_Hirshfeld_moment_of_an_atom_muB": {"PBEsol": 0.6, "r²SCAN+rVV10": 1.8, "RPBE": 1.23}}, "free_atom": {"moment_muB": {"PBEsol": 1.0, "r²SCAN+rVV10": 1.0, "RPBE": 1.0}}, "notes_on_the_results": {"doubts": ["For the saddle on the terrace, the program warned in r²SCAN+rVV10 that it couldn't confirm the electronic state as the lowest."]}, "run_times": ["r²SCAN+rVV10 relaxation of a bulk metal in the DFT code (2 atoms): 12 s on 8 vCPUs (AMD EPYC).", "r²SCAN+rVV10 relaxation of a clean slab (108 atoms): 9,922 s on 16 vCPUs (AMD EPYC).", "PBEsol relaxation of a bulk metal in the DFT code (2 atoms): 9 s on 8 vCPUs (AMD EPYC).", "PBEsol relaxation of a clean slab, 2 runs (108 atoms): 1,695 to 2,604 s each on 16 vCPUs (AMD EPYC, Intel Xeon).", "search for sites and paths on the learned potential PET-MAD-S v1.6.0 (109 atoms): 892 s on 8 vCPUs (AMD EPYC).", "PBEsol single points that steer the search in the DFT code, 9 runs (109 atoms): 24 to 56 s each on one H100.", "search for sites and paths on the learned potential PET-MAD-S v1.6.0, corrected to the DFT points so far, 8 runs (109 atoms): 242 to 1,556 s each on 8 vCPUs (AMD EPYC, Intel Xeon).", "PBEsol points that settle a minimum, and its search for lower states, in the DFT code, 3 runs (109 atoms): 67 to 98 s each on one H100.", "PBEsol points that settle a saddle, and its search for lower states, in the DFT code, 4 runs (109 atoms): 82 to 104 s each on one H100.", "PBEsol single point of a clean slab, with the search for lower states, in the DFT code (108 atoms): 4,026 s on 16 vCPUs (Intel Xeon 6975P-C).", "PBEsol states of a free atom in the DFT code (1 atoms): 10 s on 8 vCPUs (AMD EPYC).", "PBEsol single points for the adatom's vibrations in the DFT code, 6 runs (109 atoms): 60 to 83 s each on one H100.", "r²SCAN+rVV10 single point of a clean slab, with the search for lower states, in the DFT code (108 atoms): 2,130 s on 16 vCPUs (AMD EPYC).", "r²SCAN+rVV10 states of a free atom in the DFT code (1 atoms): 21 s on 8 vCPUs (AMD EPYC).", "r²SCAN+rVV10 points that settle a minimum, and its search for lower states, in the DFT code, 3 runs (109 atoms): 90 to 113 s each on one H100.", "r²SCAN+rVV10 points that settle a saddle, and its search for lower states, in the DFT code, 4 runs (109 atoms): 104 to 357 s each on one H100.", "RPBE relaxation of a bulk metal in the DFT code (2 atoms): 9 s on 8 vCPUs (AMD EPYC).", "RPBE relaxation of a clean slab, 2 runs (108 atoms): 930 to 3,519 s each on 16 vCPUs (Intel Xeon).", "RPBE single point of a clean slab, with the search for lower states, in the DFT code (108 atoms): 2,625 s on 16 vCPUs (AMD EPYC 9755).", "RPBE states of a free atom in the DFT code (1 atoms): 9 s on 8 vCPUs (AMD EPYC).", "RPBE points that settle a minimum, and its search for lower states, in the DFT code, 6 runs (109 atoms): 52 to 88 s each on one H100.", "RPBE points that settle a saddle, and its search for lower states, in the DFT code, 6 runs (109 atoms): 62 to 116 s each on one H100.", "RPBE single points that steer the search in the DFT code, 4 runs (109 atoms): 17 to 32 s each on one H100."]}